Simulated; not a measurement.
{"formula": "Sr2CaAg3Bi4", "space_group": "P-4m2", "property": "relaxed structure and formation energy", "method": {"name": "r²SCAN+rVV10", "program": "dft"}, "notes": ["A learned potential took the relaxation's first steps, and DFT finished it. No distortion of lower symmetry was looked for, except any that an order of spins or orbitals brings, so the crystal may be unstable against one.", "The values with spin–orbit coupling rest on a further run, with no atom moved. All the others leave it out. In our tests on four compounds of Pb, formation energies lay 0.12 eV per atom below measured enthalpies on average without the coupling, and 0.03 below with it.", "The hull is built from a list of measured and predicted phases of these elements, in the same method. Most of those were relaxed by a learned potential and then loosely by DFT, which in a few left the potential's cell as it was.", "In our tests the cohesive energies of 22 transition metals missed by 0.4 eV per atom on average, and a compound carries its elements' errors in proportion.", "Without spin–orbit coupling, which lowers free atoms of Tl, Pb, Bi and Po, the cohesive energy is too high.", "The states at the Fermi level are averaged over about 0.1 eV.", "A label such as Ag1 counts that element's sites, in the structure's order.", "The formation energy is relative to fcc Sr (ferromagnetic in r²SCAN+rVV10, unlike the real metal; the moments lower that metal by about 8 meV per Sr atom), fcc Ca, fcc Ag and rhombohedral Bi.", "Our list of phases has no other structure of this formula, so none was compared."], "structure": {"cell": {"a": 4.856, "c": 12.565}, "sites": [["Sr", "2g", 0, 0.5, 0.2702], ["Ca", "1a", 0, 0, 0], ["Ag", "1b", 0.5, 0.5, 0], ["Ag", "2g", 0, 0.5, 0.6317], ["Bi", "1c", 0.5, 0.5, 0.5], ["Bi", "1d", 0, 0, 0.5], ["Bi", "2g", 0, 0.5, 0.8512]], "relaxed_in": "r²SCAN+rVV10", "before_relaxation": {"source": "a calculated one from the Alexandria database", "space_group": "P-4m2", "cell": {"a": 4.91, "c": 12.824}, "sites": [["Sr", "2g", 0, 0.5, 0.2684], ["Ca", "1a", 0, 0, 0], ["Ag", "1b", 0.5, 0.5, 0], ["Ag", "2g", 0, 0.5, 0.633], ["Bi", "1c", 0.5, 0.5, 0.5], ["Bi", "1d", 0, 0, 0.5], ["Bi", "2g", 0, 0.5, 0.8514]]}}, "values": {"formation_energy_eV_per_atom": -0.543, "energy_above_hull_meV_per_atom": 84, "cohesive_energy_eV_per_atom": 3.12, "band_gap_eV": 0.0, "states_at_fermi_level_per_eV_per_atom": 0.14, "unenhanced_sommerfeld_coefficient_mJ_per_K2_per_mol_of_atoms": 0.32, "density_g_per_cm3": 7.71, "volume_Å3_per_atom": 29.63, "magnetic_order": "none", "formation_energy_with_spin_orbit_eV_per_atom": -0.518, "band_gap_with_spin_orbit_eV": 0.0, "states_at_fermi_level_with_spin_orbit_per_eV_per_atom": 0.15, "dimensions_of_bonding": 3, "is_polar": false, "nearest_neighbours_Å": {"Ag–Bi": 2.76, "Ca–Bi": 3.06, "Sr–Ag": 3.65}, "neighbours": {"Sr": "6 Ag (4 at 3.65 and 2 at 4.17 Å), 8 Bi (4 at 3.76 and 4 at 3.77 Å) and 2 Ca at 4.17 Å", "Ca": "4 Bi at 3.06 Å, 4 Ag at 3.43 Å and 4 Sr at 4.17 Å", "Ag1": "4 Bi at 3.06 Å, 4 Ca at 3.43 Å and 4 Sr at 4.17 Å", "Ag2": "5 Bi (1 at 2.76 and 4 at 2.94 Å) and 4 Sr at 3.65 Å", "Bi1 and Bi2": "4 Ag at 2.94 Å, 4 Bi at 3.43 Å and 4 Sr at 3.77 Å [distorted cuboctahedron]", "Bi3": "3 Ag (1 at 2.76 and 2 at 3.06 Å), 2 Ca at 3.06 Å and 4 Sr at 3.76 Å"}, "lowest_mixture_of_other_formulas": [{"formula": "SrBi2", "space_group": "P2_1/m", "share_of_atoms": 0.3, "formation_energy_eV_per_atom": -0.726, "structure_is_by_analogy": true}, {"formula": "CaAgBi", "space_group": "P6_3mc", "share_of_atoms": 0.3, "formation_energy_eV_per_atom": -0.65, "structure_is_from": "the Materials Project"}, {"formula": "SrAgBi", "space_group": "P6_3/mmc", "share_of_atoms": 0.3, "formation_energy_eV_per_atom": -0.714, "structure_is_from": "the Materials Project"}, {"formula": "Ag", "share_of_atoms": 0.1}], "energy_above_that_mixture_meV_per_atom": 84}, "notes_on_the_results": {"notes": ["No lower state came from starting with parallel spins."], "on_the_method": {"known_error": "On compounds with a large volume per atom in our tests, it missed measured formation enthalpies by 0.06 eV per atom and volumes by 1.7% on average. Its competing phases and elements may have used any of our builds. Put on one zero, their energies agreed within 0.13 meV per atom in nine of ten, but about one magnetic run in fifty ended in another state."}}, "run_times": {"relaxation_and_ground_state": ["The learned potential PET-MAD, first guess at the structure, which DFT may not use (10 atoms): 11 s on 4 vCPUs (AMD EPYC).", "r²SCAN+rVV10 single point, 5 runs (10 atoms): from 11 s (100 k-points, light settings) to 30 s (100 k-points, spin-polarised, light settings) on 4 vCPUs (AMD EPYC), summing to 1.7 min.", "r²SCAN+rVV10 relaxation (10 atoms, 128 k-points, 5 steps): 13 s on 16 vCPUs (AMD EPYC).", "r²SCAN+rVV10 single point with band energies (10 atoms, 144 k-points, bands at 102 k-points): 21 s on 16 vCPUs (AMD EPYC).", "r²SCAN+rVV10 single point with density of states (10 atoms, 72 k-points, 576-point k-mesh for the density of states): 12 s on 16 vCPUs (AMD EPYC).", "r²SCAN+rVV10+SOC single point with density of states (10 atoms, 72 k-points, 576-point k-mesh for the density of states): 37 s on 16 vCPUs (AMD EPYC).", "Together these used 30 vCPU-minutes."]}}